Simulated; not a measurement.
{"material": "amorphous Zr₀.₇Ti₀.₃O₁.₄₅N₀.₃₆ on 4H-SiC", "family": "amorphous insulators on GaN and silicon carbide", "design": {"channel": "4H-SiC", "host": "Zr", "guest": "Ti", "share": 0.3, "nitrogen": 0.2}, "what": "one periodic stack of amorphous Zr₀.₇Ti₀.₃O₁.₄₅N₀.₃₆ and 4H-SiC(0001), with two interfaces", "formula": "Ti10Zr23C120H24N14O57Si120", "method": "Quenched from the melt with the learned potential PET-MAD, and partly relaxed in r²SCAN with the channel's inner planes held. The barriers use this stack's line-up, HSE06 edges for the channel, and dielectric-dependent PBE0 edges for the vibrating glass. The channel is two mirrored halves, whose backs are capped with hydrogen and face each other across a gap.", "check_against_measurements": {"summary": "Barriers for holes were compared with 18 photoemission values from three groups, mostly of simple oxides on GaN. A change of insulator within one group's values was 0.63 eV off, against 1.03 eV for predicting no change, but among the metal oxides alone it was hardly better than predicting no change. Barriers for electrons failed the same check (1.6 eV off, no better than no change), and oxynitrides, the interface's own dipole and the other properties are unchecked.", "properties": {"barrier for holes": {"bar": "missed, with an error in a change of 0.63 eV, where 0.5 was allowed and predicting no change gives 1.03", "least_change_taken_as_resolved": "0.65 eV"}}, "failed": {"barrier for electrons": "an error in a change of 1.63 eV, against a bar of 0.50 and 1.60 for predicting no change"}}, "known_limit": "Against 12 measured cases on GaN and SiC, ten of this method's conduction edges were within about 0.8 eV, as often high as low. MgO's was about 3 eV too low, and that of an oxide of Al and Ti 1.5 eV too high. So a change in the barrier for electrons between insulators was no better than predicting none.", "caveats": ["By our own rule, a cell is partly crystallised if its cations' strongest Bragg peak is over half a perfect crystal's. Glassy ones have 0.15 to 0.4 of it, and some lie between.", "The hybrid's gaps of these glasses can miss those of real films by about 2 eV either way. Silica's is 9.9 eV against a measured 8.9 (Afanas'ev and Stesmans, 2000), and MgO's barriers on GaN are 2.3 eV for holes and 0.1 for electrons, against a measured 1.2 and 2.8 (Supardan and colleagues, 2019)."], "quench_ps": 13.8, "partly_crystallised": false, "strongest_bragg_peak_of_the_cations": 0.315, "barriers_ev": {"electrons": -0.403, "holes": 1.172}, "r2scan_gap_at_one_k_point_ev": 1.95, "largest_force_left_ev_angstrom": 0.193, "structure_from_learned_potential": {"lattice_angstrom": [[9.228, 5.328, 0.0], [-9.228, 5.328, 0.0], [0.0, 0.0, 43.506]], "sites_fractional": [["Si", 0.9999, 0.5017, 0.6293], ["Si", 0.1682, 0.8347, 0.6282], ["Si", 0.004, 0.0002, 0.6284], ["Si", 0.1657, 0.3368, 0.6281], ["Si", 0.3337, 0.6724, 0.631], ["Si", 0.3328, 0.1697, 0.6307], ["Si", 0.4955, 0.4997, 0.6325], ["Si", 0.6655, 0.8338, 0.6305], ["Si", 0.5039, 0.0066, 0.6328], ["Si", 0.6685, 0.3351, 0.6314], ["Si", 0.8352, 0.6682, 0.6305], ["Si", 0.834, 0.1716, 0.6299], ["C", 0.167, 0.6677, 0.6151], ["C", 0.3359, 0.0036, 0.6163], ["C", 0.1674, 0.1694, 0.615], ["C", 0.3342, 0.5044, 0.6159], ["C", 0.5018, 0.8381, 0.6165], ["C", 0.501, 0.3364, 0.6172], ["C", 0.6648, 0.6659, 0.6173], ["C", 0.8341, 0.0017, 0.6167], ["C", 0.6675, 0.169, 0.616], ["C", 0.8329, 0.5013, 0.6159], ["C", 0.0008, 0.8333, 0.6146], ["C", 0.9989, 0.3349, 0.6148], ["Si", 0.1668, 0.6667, 0.5719], ["Si", 0.3344, 0.001, 0.5725], ["Si", 0.167, 0.167, 0.5717], ["Si", 0.334, 0.5012, 0.5723], ["Si", 0.5002, 0.8344, 0.5727], ["Si", 0.5003, 0.3342, 0.5729], ["Si", 0.6657, 0.666, 0.5728], ["Si", 0.8329, 0.0002, 0.5723], ["Si", 0.6663, 0.1667, 0.5725], ["Si", 0.8329, 0.5, 0.5723], ["Si", 0.0, 0.833, 0.5716], ["Si", 0.9994, 0.3334, 0.5716], ["C", 0.1667, 0.5, 0.5577], ["C", 0.3333, 0.8333, 0.5577], ["C", 0.1667, 1.0, 0.5577], ["C", 0.3333, 0.3333, 0.5577], ["C", 0.5, 0.6667, 0.5577], ["C", 0.5, 0.1667, 0.5577], ["C", 0.6667, 0.5, 0.5577], ["C", 0.8333, 0.8333, 0.5577], ["C", 0.6667, 1.0, 0.5577], ["C", 0.8333, 0.3333, 0.5577], ["C", 0.0, 0.6667, 0.5577], ["C", 0.0, 0.1667, 0.5577], ["Si", 0.1667, 0.5, 0.5141], ["Si", 0.3333, 0.8333, 0.5141], ["Si", 0.1667, 1.0, 0.5141], ["Si", 0.3333, 0.3333, 0.5141], ["Si", 0.5, 0.6667, 0.5141], ["Si", 0.5, 0.1667, 0.5141], ["Si", 0.6667, 0.5, 0.5141], ["Si", 0.8333, 0.8333, 0.5141], ["Si", 0.6667, 1.0, 0.5141], ["Si", 0.8333, 0.3333, 0.5141], ["Si", 0.0, 0.6667, 0.5141], ["Si", 0.0, 0.1667, 0.5141], ["C", 0.1667, 0.6667, 0.4996], ["C", 0.3333, 0.0, 0.4996], ["C", 0.1667, 0.1667, 0.4996], ["C", 0.3333, 0.5, 0.4996], ["C", 0.5, 0.8333, 0.4996], ["C", 0.5, 0.3333, 0.4996], ["C", 0.6667, 0.6667, 0.4996], ["C", 0.8333, 0.0, 0.4996], ["C", 0.6667, 0.1667, 0.4996], ["C", 0.8333, 0.5, 0.4996], ["C", 0.0, 0.8333, 0.4996], ["C", 0.0, 0.3333, 0.4996], ["Si", 0.1667, 0.6667, 0.4563], ["Si", 0.3333, 0.0, 0.4563], ["Si", 0.1667, 0.1667, 0.4563], ["Si", 0.3333, 0.5, 0.4563], ["Si", 0.5, 0.8333, 0.4563], ["Si", 0.5, 0.3333, 0.4563], ["Si", 0.6667, 0.6667, 0.4563], ["Si", 0.8333, 0.0, 0.4563], ["Si", 0.6667, 0.1667, 0.4563], ["Si", 0.8333, 0.5, 0.4563], ["Si", 0.0, 0.8333, 0.4563], ["Si", 0.0, 0.3333, 0.4563], ["C", 1.0, 0.5, 0.4419], ["C", 0.1667, 0.8333, 0.4419], ["C", 0.0, 0.0, 0.4419], ["C", 0.1667, 0.3333, 0.4419], ["C", 0.3333, 0.6667, 0.4419], ["C", 0.3333, 0.1667, 0.4419], ["C", 0.5, 0.5, 0.4419], ["C", 0.6667, 0.8333, 0.4419], ["C", 0.5, 1.0, 0.4419], ["C", 0.6667, 0.3333, 0.4419], ["C", 0.8333, 0.6667, 0.4419], ["C", 0.8333, 0.1667, 0.4419], ["Si", 1.0, 0.5, 0.3984], ["Si", 0.1667, 0.8333, 0.3984], ["Si", 0.0, 0.0, 0.3984], ["Si", 0.1667, 0.3333, 0.3984], ["Si", 0.3333, 0.6667, 0.3984], ["Si", 0.3333, 0.1667, 0.3984], ["Si", 0.5, 0.5, 0.3984], ["Si", 0.6667, 0.8333, 0.3984], ["Si", 0.5, 1.0, 0.3984], ["Si", 0.6667, 0.3333, 0.3984], ["Si", 0.8333, 0.6667, 0.3984], ["Si", 0.8333, 0.1667, 0.3984], ["C", 0.1667, 0.6667, 0.3839], ["C", 0.3333, 0.0, 0.3839], ["C", 0.1667, 0.1667, 0.3839], ["C", 0.3333, 0.5, 0.3839], ["C", 0.5, 0.8333, 0.3839], ["C", 0.5, 0.3333, 0.3839], ["C", 0.6667, 0.6667, 0.3839], ["C", 0.8333, 0.0, 0.3839], ["C", 0.6667, 0.1667, 0.3839], ["C", 0.8333, 0.5, 0.3839], ["C", 0.0, 0.8333, 0.3839], ["C", 0.0, 0.3333, 0.3839], ["H", 0.1667, 0.6667, 0.3593], ["H", 0.3333, 0.0, 0.3593], ["H", 0.1667, 0.1667, 0.3593], ["H", 0.3333, 0.5, 0.3593], ["H", 0.5, 0.8333, 0.3593], ["H", 0.5, 0.3333, 0.3593], ["H", 0.6667, 0.6667, 0.3593], ["H", 0.8333, 0.0, 0.3593], ["H", 0.6667, 0.1667, 0.3593], ["H", 0.8333, 0.5, 0.3593], ["H", 0.0, 0.8333, 0.3593], ["H", 0.0, 0.3333, 0.3593], ["Si", 0.9956, 0.5012, 0.0009], ["Si", 0.1655, 0.8312, 0.0004], ["Si", 0.9964, 0.9963, 0.0006], ["Si", 0.166, 0.3329, 0.9998], ["Si", 0.3249, 0.6634, 0.0002], ["Si", 0.3246, 0.1594, 0.9991], ["Si", 0.4966, 0.5019, 0.9999], ["Si", 0.6636, 0.8346, 0.9993], ["Si", 0.4961, 0.002, 0.9993], ["Si", 0.6651, 0.334, 1.0], ["Si", 0.8263, 0.6652, 0.9987], ["Si", 0.833, 0.1701, 0.0005], ["C", 0.1622, 0.6649, 0.0153], ["C", 0.3303, 0.999, 0.015], ["C", 0.1631, 0.1649, 0.0143], ["C", 0.3309, 0.5, 0.0148], ["C", 0.4954, 0.8328, 0.0129], ["C", 0.495, 0.3309, 0.0126], ["C", 0.663, 0.6679, 0.0143], ["C", 0.8308, 0.0013, 0.0143], ["C", 0.6653, 0.1677, 0.0143], ["C", 0.8286, 0.5001, 0.0144], ["C", 0.9959, 0.8296, 0.0142], ["C", 0.9994, 0.3351, 0.0142], ["Si", 0.1659, 0.6664, 0.0582], ["Si", 0.3328, 0.0, 0.0579], ["Si", 0.1664, 0.1663, 0.0578], ["Si", 0.3331, 0.5002, 0.0579], ["Si", 0.4991, 0.8332, 0.0572], ["Si", 0.499, 0.3326, 0.0572], ["Si", 0.6662, 0.6672, 0.0576], ["Si", 0.8328, 0.0002, 0.0578], ["Si", 0.6665, 0.1669, 0.0578], ["Si", 0.8325, 0.5003, 0.0579], ["Si", 0.999, 0.8324, 0.0576], ["Si", 0.0001, 0.3337, 0.0578], ["C", 0.1667, 0.5, 0.0722], ["C", 0.3333, 0.8333, 0.0722], ["C", 0.1667, 1.0, 0.0722], ["C", 0.3333, 0.3333, 0.0722], ["C", 0.5, 0.6667, 0.0722], ["C", 0.5, 0.1667, 0.0722], ["C", 0.6667, 0.5, 0.0722], ["C", 0.8333, 0.8333, 0.0722], ["C", 0.6667, 1.0, 0.0722], ["C", 0.8333, 0.3333, 0.0722], ["C", 0.0, 0.6667, 0.0722], ["C", 0.0, 0.1667, 0.0722], ["Si", 0.1667, 0.5, 0.1157], ["Si", 0.3333, 0.8333, 0.1157], ["Si", 0.1667, 1.0, 0.1157], ["Si", 0.3333, 0.3333, 0.1157], ["Si", 0.5, 0.6667, 0.1157], ["Si", 0.5, 0.1667, 0.1157], ["Si", 0.6667, 0.5, 0.1157], ["Si", 0.8333, 0.8333, 0.1157], ["Si", 0.6667, 1.0, 0.1157], ["Si", 0.8333, 0.3333, 0.1157], ["Si", 0.0, 0.6667, 0.1157], ["Si", 0.0, 0.1667, 0.1157], ["C", 0.1667, 0.6667, 0.1302], ["C", 0.3333, 0.0, 0.1302], ["C", 0.1667, 0.1667, 0.1302], ["C", 0.3333, 0.5, 0.1302], ["C", 0.5, 0.8333, 0.1302], ["C", 0.5, 0.3333, 0.1302], ["C", 0.6667, 0.6667, 0.1302], ["C", 0.8333, 0.0, 0.1302], ["C", 0.6667, 0.1667, 0.1302], ["C", 0.8333, 0.5, 0.1302], ["C", 0.0, 0.8333, 0.1302], ["C", 0.0, 0.3333, 0.1302], ["Si", 0.1667, 0.6667, 0.1736], ["Si", 0.3333, 0.0, 0.1736], ["Si", 0.1667, 0.1667, 0.1736], ["Si", 0.3333, 0.5, 0.1736], ["Si", 0.5, 0.8333, 0.1736], ["Si", 0.5, 0.3333, 0.1736], ["Si", 0.6667, 0.6667, 0.1736], ["Si", 0.8333, 0.0, 0.1736], ["Si", 0.6667, 0.1667, 0.1736], ["Si", 0.8333, 0.5, 0.1736], ["Si", 0.0, 0.8333, 0.1736], ["Si", 0.0, 0.3333, 0.1736], ["C", 1.0, 0.5, 0.188], ["C", 0.1667, 0.8333, 0.188], ["C", 0.0, 0.0, 0.188], ["C", 0.1667, 0.3333, 0.188], ["C", 0.3333, 0.6667, 0.188], ["C", 0.3333, 0.1667, 0.188], ["C", 0.5, 0.5, 0.188], ["C", 0.6667, 0.8333, 0.188], ["C", 0.5, 1.0, 0.188], ["C", 0.6667, 0.3333, 0.188], ["C", 0.8333, 0.6667, 0.188], ["C", 0.8333, 0.1667, 0.188], ["Si", 1.0, 0.5, 0.2315], ["Si", 0.1667, 0.8333, 0.2315], ["Si", 0.0, 0.0, 0.2315], ["Si", 0.1667, 0.3333, 0.2315], ["Si", 0.3333, 0.6667, 0.2315], ["Si", 0.3333, 0.1667, 0.2315], ["Si", 0.5, 0.5, 0.2315], ["Si", 0.6667, 0.8333, 0.2315], ["Si", 0.5, 1.0, 0.2315], ["Si", 0.6667, 0.3333, 0.2315], ["Si", 0.8333, 0.6667, 0.2315], ["Si", 0.8333, 0.1667, 0.2315], ["C", 0.1667, 0.6667, 0.246], ["C", 0.3333, 0.0, 0.246], ["C", 0.1667, 0.1667, 0.246], ["C", 0.3333, 0.5, 0.246], ["C", 0.5, 0.8333, 0.246], ["C", 0.5, 0.3333, 0.246], ["C", 0.6667, 0.6667, 0.246], ["C", 0.8333, 0.0, 0.246], ["C", 0.6667, 0.1667, 0.246], ["C", 0.8333, 0.5, 0.246], ["C", 0.0, 0.8333, 0.246], ["C", 0.0, 0.3333, 0.246], ["H", 0.1667, 0.6667, 0.2706], ["H", 0.3333, 0.0, 0.2706], ["H", 0.1667, 0.1667, 0.2706], ["H", 0.3333, 0.5, 0.2706], ["H", 0.5, 0.8333, 0.2706], ["H", 0.5, 0.3333, 0.2706], ["H", 0.6667, 0.6667, 0.2706], ["H", 0.8333, 0.0, 0.2706], ["H", 0.6667, 0.1667, 0.2706], ["H", 0.8333, 0.5, 0.2706], ["H", 0.0, 0.8333, 0.2706], ["H", 0.0, 0.3333, 0.2706], ["Zr", 0.4784, 0.6648, 0.7003], ["O", 0.1214, 0.3034, 0.7893], ["Zr", 0.2988, 0.4766, 0.8013], ["N", 0.8244, 0.1447, 0.7981], ["O", 0.2372, 0.3746, 0.8929], ["Ti", 0.2396, 0.7403, 0.7522], ["Ti", 0.577, 0.9478, 0.7481], ["N", 0.7843, 0.6993, 0.8869], ["N", 0.8929, 0.3507, 0.732], ["O", 0.0078, 0.7645, 0.8452], ["Zr", 0.8171, 0.7977, 0.7573], ["Zr", 0.9635, 0.9155, 0.873], ["O", 0.9573, 0.4989, 0.7995], ["O", 0.8405, 0.1766, 0.9619], ["Ti", 0.8383, 0.0058, 0.9433], ["Ti", 0.344, 0.8636, 0.6901], ["O", 0.8516, 0.6799, 0.6677], ["O", 0.53, 0.8644, 0.8677], ["N", 0.7592, 0.0575, 0.7284], ["O", 0.5401, 0.1033, 0.7427], ["N", 0.9898, 0.9992, 0.7802], ["Zr", 0.8375, 0.4918, 0.7563], ["Ti", 0.8336, 0.3343, 0.931], ["Zr", 0.6205, 0.5173, 0.8196], ["O", 0.2997, 0.6463, 0.9625], ["O", 0.6709, 0.3525, 0.7923], ["Ti", 0.9933, 0.1074, 0.8159], ["N", 0.9914, 0.9866, 0.9609], ["O", 0.257, 0.6241, 0.7826], ["O", 0.7403, 0.4557, 0.8473], ["Zr", 0.6606, 0.9359, 0.8263], ["O", 0.6389, 0.7618, 0.7337], ["Zr", 0.3069, 0.2423, 0.8771], ["Ti", 0.1018, 0.4348, 0.8736], ["O", 0.1552, 0.0687, 0.9021], ["N", 0.8976, 0.6828, 0.7362], ["O", 0.6684, 0.3336, 0.9614], ["O", 0.8623, 0.9872, 0.9046], ["N", 0.5055, 0.016, 0.673], ["O", 0.6776, 0.8511, 0.9615], ["O", 0.3014, 0.1949, 0.7367], ["O", 0.822, 0.4912, 0.912], ["O", 0.509, 0.6092, 0.908], ["Zr", 0.174, 0.9977, 0.764], ["O", 0.3223, 0.1815, 0.668], ["O", 0.4611, 0.4299, 0.7855], ["O", 0.1706, 0.8335, 0.6665], ["O", 0.5684, 0.6906, 0.8281], ["O", 0.1627, 0.3426, 0.6659], ["Zr", 0.1176, 0.6606, 0.822], ["O", 0.1115, 0.6095, 0.7274], ["O", 0.0642, 0.231, 0.7163], ["N", 0.8515, 0.9568, 0.8394], ["O", 0.4892, 0.3457, 0.9104], ["Zr", 0.0054, 0.8028, 0.6981], ["O", 0.1426, 0.1332, 0.845], ["Zr", 0.4877, 0.2618, 0.764], ["O", 0.0559, 0.7934, 0.909], ["Zr", 0.6875, 0.2205, 0.7053], ["O", 0.67, 0.8346, 0.6695], ["O", 0.2095, 0.8911, 0.726], ["O", 0.3104, 0.1356, 0.9608], ["O", 0.4239, 0.4269, 0.8469], ["O", 0.9534, 0.9373, 0.7209], ["O", 0.0032, 0.4955, 0.6668], ["Zr", 0.1152, 0.6594, 0.9304], ["Zr", 0.6688, 0.5624, 0.9248], ["O", 0.1668, 0.81, 0.7856], ["O", 0.3412, 0.1051, 0.7904], ["O", 0.6326, 0.1194, 0.8421], ["O", 0.65, 0.3742, 0.731], ["Zr", 0.321, 0.5005, 0.9345], ["N", 0.678, 0.1735, 0.9104], ["N", 0.1717, 0.8283, 0.9612], ["O", 0.5508, 0.8844, 0.7869], ["O", 0.9643, 0.2963, 0.8496], ["O", 0.8028, 0.653, 0.9615], ["O", 0.9855, 0.5028, 0.9631], ["O", 0.4743, 0.497, 0.6711], ["Zr", 0.2795, 0.294, 0.6986], ["O", 0.3073, 0.4853, 0.7187], ["N", 0.4109, 0.8041, 0.7271], ["O", 0.406, 0.0731, 0.8907], ["Ti", 0.8754, 0.6039, 0.8727], ["O", 0.0397, 0.5692, 0.8672], ["Zr", 0.4392, 0.6375, 0.867], ["Zr", 0.9366, 0.2039, 0.7553], ["Ti", 0.559, 0.0509, 0.8802], ["O", 0.0066, 0.991, 0.6663], ["O", 0.263, 0.6256, 0.9045], ["Zr", 0.4963, 0.1758, 0.9336], ["O", 0.0033, 0.3895, 0.9129], ["O", 0.7691, 0.646, 0.7901], ["O", 0.4971, 0.0249, 0.9625], ["O", 0.4942, 0.511, 0.962], ["O", 0.1812, 0.3406, 0.9626], ["O", 0.6762, 0.328, 0.6687], ["N", 0.3374, 0.6927, 0.6706], ["Ti", 0.1252, 0.9542, 0.9384], ["Zr", 0.0861, 0.4399, 0.7009], ["N", 0.2465, 0.5582, 0.8409], ["Zr", 0.8077, 0.3002, 0.8227], ["Zr", 0.8463, 0.0067, 0.6915], ["O", 0.8365, 0.1737, 0.6687]]}, "structure_after_r2scan": {"lattice_angstrom": [[9.228, 5.328, 0.0], [-9.228, 5.328, 0.0], [0.0, 0.0, 43.506]], "sites_fractional": [["Si", 0.0024, 0.5009, 0.63], ["Si", 0.1699, 0.8341, 0.6285], ["Si", 0.0064, 0.0002, 0.628], ["Si", 0.1681, 0.3358, 0.6282], ["Si", 0.3351, 0.6711, 0.6313], ["Si", 0.3344, 0.1685, 0.63], ["Si", 0.4978, 0.4985, 0.6319], ["Si", 0.6662, 0.8316, 0.63], ["Si", 0.505, 0.0048, 0.6323], ["Si", 0.6697, 0.3338, 0.6309], ["Si", 0.8374, 0.6677, 0.6304], ["Si", 0.835, 0.1699, 0.6298], ["C", 0.1682, 0.667, 0.6153], ["C", 0.3369, 0.0024, 0.6161], ["C", 0.1692, 0.1691, 0.6146], ["C", 0.3357, 0.5035, 0.6159], ["C", 0.5028, 0.8364, 0.6163], ["C", 0.5026, 0.3352, 0.6167], ["C", 0.6671, 0.6651, 0.617], ["C", 0.8351, 0.0004, 0.6165], ["C", 0.6689, 0.168, 0.6158], ["C", 0.8353, 0.5007, 0.6161], ["C", 0.0028, 0.8329, 0.6146], ["C", 0.0006, 0.334, 0.6151], ["Si", 0.1669, 0.6664, 0.5721], ["Si", 0.3344, 0.0006, 0.5724], ["Si", 0.1673, 0.167, 0.5717], ["Si", 0.3342, 0.5012, 0.5724], ["Si", 0.5003, 0.834, 0.5726], ["Si", 0.5005, 0.3339, 0.5727], ["Si", 0.6661, 0.6657, 0.5727], ["Si", 0.8332, 0.0001, 0.5723], ["Si", 0.6666, 0.1665, 0.5724], ["Si", 0.8336, 0.5, 0.5725], ["Si", 0.0005, 0.8328, 0.5716], ["Si", 0.9996, 0.3334, 0.5719], ["C", 0.1667, 0.5, 0.5577], ["C", 0.3333, 0.8333, 0.5577], ["C", 0.1667, 1.0, 0.5577], ["C", 0.3333, 0.3333, 0.5577], ["C", 0.5, 0.6667, 0.5577], ["C", 0.5, 0.1667, 0.5577], ["C", 0.6667, 0.5, 0.5577], ["C", 0.8333, 0.8333, 0.5577], ["C", 0.6667, 1.0, 0.5577], ["C", 0.8333, 0.3333, 0.5577], ["C", 0.0, 0.6667, 0.5577], ["C", 0.0, 0.1667, 0.5577], ["Si", 0.1667, 0.5, 0.5141], ["Si", 0.3333, 0.8333, 0.5141], ["Si", 0.1667, 1.0, 0.5141], ["Si", 0.3333, 0.3333, 0.5141], ["Si", 0.5, 0.6667, 0.5141], ["Si", 0.5, 0.1667, 0.5141], ["Si", 0.6667, 0.5, 0.5141], ["Si", 0.8333, 0.8333, 0.5141], ["Si", 0.6667, 1.0, 0.5141], ["Si", 0.8333, 0.3333, 0.5141], ["Si", 0.0, 0.6667, 0.5141], ["Si", 0.0, 0.1667, 0.5141], ["C", 0.1667, 0.6667, 0.4996], ["C", 0.3333, 0.0, 0.4996], ["C", 0.1667, 0.1667, 0.4996], ["C", 0.3333, 0.5, 0.4996], ["C", 0.5, 0.8333, 0.4996], ["C", 0.5, 0.3333, 0.4996], ["C", 0.6667, 0.6667, 0.4996], ["C", 0.8333, 0.0, 0.4996], ["C", 0.6667, 0.1667, 0.4996], ["C", 0.8333, 0.5, 0.4996], ["C", 0.0, 0.8333, 0.4996], ["C", 0.0, 0.3333, 0.4996], ["Si", 0.1667, 0.6667, 0.4563], ["Si", 0.3333, 0.0, 0.4563], ["Si", 0.1667, 0.1667, 0.4563], ["Si", 0.3333, 0.5, 0.4563], ["Si", 0.5, 0.8333, 0.4563], ["Si", 0.5, 0.3333, 0.4563], ["Si", 0.6667, 0.6667, 0.4563], ["Si", 0.8333, 0.0, 0.4563], ["Si", 0.6667, 0.1667, 0.4563], ["Si", 0.8333, 0.5, 0.4563], ["Si", 0.0, 0.8333, 0.4563], ["Si", 0.0, 0.3333, 0.4563], ["C", 1.0, 0.5, 0.4419], ["C", 0.1667, 0.8333, 0.4419], ["C", 0.0, 0.0, 0.4419], ["C", 0.1667, 0.3333, 0.4419], ["C", 0.3333, 0.6667, 0.4419], ["C", 0.3333, 0.1667, 0.4419], ["C", 0.5, 0.5, 0.4419], ["C", 0.6667, 0.8333, 0.4419], ["C", 0.5, 1.0, 0.4419], ["C", 0.6667, 0.3333, 0.4419], ["C", 0.8333, 0.6667, 0.4419], ["C", 0.8333, 0.1667, 0.4419], ["Si", 1.0, 0.5, 0.3984], ["Si", 0.1667, 0.8333, 0.3984], ["Si", 0.0, 0.0, 0.3984], ["Si", 0.1667, 0.3333, 0.3984], ["Si", 0.3333, 0.6667, 0.3984], ["Si", 0.3333, 0.1667, 0.3984], ["Si", 0.5, 0.5, 0.3984], ["Si", 0.6667, 0.8333, 0.3984], ["Si", 0.5, 1.0, 0.3984], ["Si", 0.6667, 0.3333, 0.3984], ["Si", 0.8333, 0.6667, 0.3984], ["Si", 0.8333, 0.1667, 0.3984], ["C", 0.1667, 0.6667, 0.3839], ["C", 0.3333, 0.0, 0.3839], ["C", 0.1667, 0.1667, 0.3839], ["C", 0.3333, 0.5, 0.3839], ["C", 0.5, 0.8333, 0.3839], ["C", 0.5, 0.3333, 0.3839], ["C", 0.6667, 0.6667, 0.3839], ["C", 0.8333, 0.0, 0.3839], ["C", 0.6667, 0.1667, 0.3839], ["C", 0.8333, 0.5, 0.3839], ["C", 0.0, 0.8333, 0.3839], ["C", 0.0, 0.3333, 0.3839], ["H", 0.1667, 0.6667, 0.3593], ["H", 0.3333, 0.0, 0.3593], ["H", 0.1667, 0.1667, 0.3593], ["H", 0.3333, 0.5, 0.3593], ["H", 0.5, 0.8333, 0.3593], ["H", 0.5, 0.3333, 0.3593], ["H", 0.6667, 0.6667, 0.3593], ["H", 0.8333, 0.0, 0.3593], ["H", 0.6667, 0.1667, 0.3593], ["H", 0.8333, 0.5, 0.3593], ["H", 0.0, 0.8333, 0.3593], ["H", 0.0, 0.3333, 0.3593], ["Si", 0.9966, 0.5005, 0.0008], ["Si", 0.1658, 0.8302, 0.9992], ["Si", 0.9976, 0.9964, 0.0011], ["Si", 0.1667, 0.3315, 0.9999], ["Si", 0.3259, 0.6619, 0.0002], ["Si", 0.3268, 0.1594, 0.9992], ["Si", 0.4976, 0.4999, 0.0], ["Si", 0.6648, 0.8333, 0.9993], ["Si", 0.497, 0.9995, 0.9992], ["Si", 0.6656, 0.3317, 0.9998], ["Si", 0.8258, 0.6631, 0.9981], ["Si", 0.8344, 0.1683, 0.0002], ["C", 0.1631, 0.6648, 0.0149], ["C", 0.3308, 0.9973, 0.0146], ["C", 0.1646, 0.1642, 0.0144], ["C", 0.3319, 0.4987, 0.0148], ["C", 0.4963, 0.8313, 0.0128], ["C", 0.4967, 0.3301, 0.0128], ["C", 0.6638, 0.6667, 0.0141], ["C", 0.8314, 0.0001, 0.0144], ["C", 0.6662, 0.1658, 0.014], ["C", 0.829, 0.4988, 0.0141], ["C", 0.9964, 0.8282, 0.0137], ["C", 0.0, 0.3342, 0.014], ["Si", 0.166, 0.6666, 0.058], ["Si", 0.3326, 0.9993, 0.0577], ["Si", 0.1666, 0.1662, 0.0578], ["Si", 0.3332, 0.4999, 0.0579], ["Si", 0.4992, 0.8328, 0.0572], ["Si", 0.4992, 0.3324, 0.0573], ["Si", 0.6663, 0.6669, 0.0575], ["Si", 0.8329, 0.0001, 0.0579], ["Si", 0.6666, 0.1666, 0.0576], ["Si", 0.8324, 0.5, 0.0577], ["Si", 0.9991, 0.8317, 0.0574], ["Si", 0.0001, 0.3335, 0.0577], ["C", 0.1667, 0.5, 0.0722], ["C", 0.3333, 0.8333, 0.0722], ["C", 0.1667, 1.0, 0.0722], ["C", 0.3333, 0.3333, 0.0722], ["C", 0.5, 0.6667, 0.0722], ["C", 0.5, 0.1667, 0.0722], ["C", 0.6667, 0.5, 0.0722], ["C", 0.8333, 0.8333, 0.0722], ["C", 0.6667, 1.0, 0.0722], ["C", 0.8333, 0.3333, 0.0722], ["C", 0.0, 0.6667, 0.0722], ["C", 0.0, 0.1667, 0.0722], ["Si", 0.1667, 0.5, 0.1157], ["Si", 0.3333, 0.8333, 0.1157], ["Si", 0.1667, 1.0, 0.1157], ["Si", 0.3333, 0.3333, 0.1157], ["Si", 0.5, 0.6667, 0.1157], ["Si", 0.5, 0.1667, 0.1157], ["Si", 0.6667, 0.5, 0.1157], ["Si", 0.8333, 0.8333, 0.1157], ["Si", 0.6667, 1.0, 0.1157], ["Si", 0.8333, 0.3333, 0.1157], ["Si", 0.0, 0.6667, 0.1157], ["Si", 0.0, 0.1667, 0.1157], ["C", 0.1667, 0.6667, 0.1302], ["C", 0.3333, 0.0, 0.1302], ["C", 0.1667, 0.1667, 0.1302], ["C", 0.3333, 0.5, 0.1302], ["C", 0.5, 0.8333, 0.1302], ["C", 0.5, 0.3333, 0.1302], ["C", 0.6667, 0.6667, 0.1302], ["C", 0.8333, 0.0, 0.1302], ["C", 0.6667, 0.1667, 0.1302], ["C", 0.8333, 0.5, 0.1302], ["C", 0.0, 0.8333, 0.1302], ["C", 0.0, 0.3333, 0.1302], ["Si", 0.1667, 0.6667, 0.1736], ["Si", 0.3333, 0.0, 0.1736], ["Si", 0.1667, 0.1667, 0.1736], ["Si", 0.3333, 0.5, 0.1736], ["Si", 0.5, 0.8333, 0.1736], ["Si", 0.5, 0.3333, 0.1736], ["Si", 0.6667, 0.6667, 0.1736], ["Si", 0.8333, 0.0, 0.1736], ["Si", 0.6667, 0.1667, 0.1736], ["Si", 0.8333, 0.5, 0.1736], ["Si", 0.0, 0.8333, 0.1736], ["Si", 0.0, 0.3333, 0.1736], ["C", 1.0, 0.5, 0.188], ["C", 0.1667, 0.8333, 0.188], ["C", 0.0, 0.0, 0.188], ["C", 0.1667, 0.3333, 0.188], ["C", 0.3333, 0.6667, 0.188], ["C", 0.3333, 0.1667, 0.188], ["C", 0.5, 0.5, 0.188], ["C", 0.6667, 0.8333, 0.188], ["C", 0.5, 1.0, 0.188], ["C", 0.6667, 0.3333, 0.188], ["C", 0.8333, 0.6667, 0.188], ["C", 0.8333, 0.1667, 0.188], ["Si", 1.0, 0.5, 0.2315], ["Si", 0.1667, 0.8333, 0.2315], ["Si", 0.0, 0.0, 0.2315], ["Si", 0.1667, 0.3333, 0.2315], ["Si", 0.3333, 0.6667, 0.2315], ["Si", 0.3333, 0.1667, 0.2315], ["Si", 0.5, 0.5, 0.2315], ["Si", 0.6667, 0.8333, 0.2315], ["Si", 0.5, 1.0, 0.2315], ["Si", 0.6667, 0.3333, 0.2315], ["Si", 0.8333, 0.6667, 0.2315], ["Si", 0.8333, 0.1667, 0.2315], ["C", 0.1667, 0.6667, 0.246], ["C", 0.3333, 0.0, 0.246], ["C", 0.1667, 0.1667, 0.246], ["C", 0.3333, 0.5, 0.246], ["C", 0.5, 0.8333, 0.246], ["C", 0.5, 0.3333, 0.246], ["C", 0.6667, 0.6667, 0.246], ["C", 0.8333, 0.0, 0.246], ["C", 0.6667, 0.1667, 0.246], ["C", 0.8333, 0.5, 0.246], ["C", 0.0, 0.8333, 0.246], ["C", 0.0, 0.3333, 0.246], ["H", 0.1667, 0.6667, 0.2706], ["H", 0.3333, 0.0, 0.2706], ["H", 0.1667, 0.1667, 0.2706], ["H", 0.3333, 0.5, 0.2706], ["H", 0.5, 0.8333, 0.2706], ["H", 0.5, 0.3333, 0.2706], ["H", 0.6667, 0.6667, 0.2706], ["H", 0.8333, 0.0, 0.2706], ["H", 0.6667, 0.1667, 0.2706], ["H", 0.8333, 0.5, 0.2706], ["H", 0.0, 0.8333, 0.2706], ["H", 0.0, 0.3333, 0.2706], ["Zr", 0.4869, 0.6599, 0.7006], ["O", 0.1454, 0.2997, 0.7909], ["Zr", 0.322, 0.4725, 0.8038], ["N", 0.8495, 0.139, 0.7983], ["O", 0.2392, 0.3683, 0.8941], ["Ti", 0.2545, 0.7282, 0.7542], ["Ti", 0.5832, 0.9524, 0.7486], ["N", 0.754, 0.6602, 0.8766], ["N", 0.9038, 0.332, 0.7294], ["O", 0.0241, 0.7654, 0.8451], ["Zr", 0.8249, 0.7881, 0.758], ["Zr", 0.9886, 0.9147, 0.8697], ["O", 0.9849, 0.504, 0.7993], ["O", 0.8442, 0.1736, 0.9615], ["Ti", 0.8397, 0.998, 0.942], ["Ti", 0.3496, 0.8602, 0.6907], ["O", 0.8549, 0.6794, 0.6677], ["O", 0.5465, 0.876, 0.8689], ["N", 0.7657, 0.0377, 0.7293], ["O", 0.5492, 0.1028, 0.7409], ["N", 0.0142, 0.0007, 0.7776], ["Zr", 0.8709, 0.4833, 0.7541], ["Ti", 0.8392, 0.3301, 0.9325], ["Zr", 0.6493, 0.5532, 0.8282], ["O", 0.3005, 0.6431, 0.9627], ["O", 0.7099, 0.3375, 0.787], ["Ti", 0.0118, 0.0999, 0.8139], ["N", 0.9926, 0.9895, 0.9614], ["O", 0.2837, 0.6199, 0.783], ["O", 0.7639, 0.4488, 0.8447], ["Zr", 0.6784, 0.9405, 0.8261], ["O", 0.6421, 0.7317, 0.7337], ["Zr", 0.3173, 0.2443, 0.8775], ["Ti", 0.1137, 0.4377, 0.8745], ["O", 0.171, 0.0642, 0.9024], ["N", 0.9076, 0.6758, 0.7374], ["O", 0.6684, 0.3279, 0.9609], ["O", 0.871, 0.9561, 0.905], ["N", 0.5074, 0.0121, 0.6726], ["O", 0.6802, 0.8499, 0.9614], ["O", 0.3278, 0.1993, 0.7363], ["O", 0.826, 0.4909, 0.9122], ["O", 0.513, 0.6084, 0.9095], ["Zr", 0.2041, 0.0014, 0.7636], ["O", 0.3253, 0.1768, 0.6674], ["O", 0.4917, 0.4369, 0.7894], ["O", 0.1763, 0.8328, 0.6667], ["O", 0.569, 0.7001, 0.8295], ["O", 0.1671, 0.3383, 0.6658], ["Zr", 0.1361, 0.6647, 0.8235], ["O", 0.1096, 0.5907, 0.7322], ["O", 0.078, 0.2208, 0.7159], ["N", 0.8669, 0.9473, 0.8374], ["O", 0.496, 0.3435, 0.9107], ["Zr", 0.0084, 0.7937, 0.6986], ["O", 0.1529, 0.1174, 0.8457], ["Zr", 0.5165, 0.2801, 0.7654], ["O", 0.0348, 0.782, 0.9082], ["Zr", 0.6925, 0.2174, 0.7035], ["O", 0.6699, 0.8294, 0.6689], ["O", 0.2171, 0.8825, 0.7258], ["O", 0.3173, 0.1387, 0.961], ["O", 0.4296, 0.4273, 0.848], ["O", 0.9474, 0.9218, 0.7194], ["O", 0.0091, 0.4945, 0.6676], ["Zr", 0.1109, 0.6514, 0.9284], ["Zr", 0.6642, 0.5522, 0.9243], ["O", 0.1957, 0.8128, 0.7864], ["O", 0.3701, 0.1135, 0.79], ["O", 0.6555, 0.125, 0.8412], ["O", 0.673, 0.3756, 0.7299], ["Zr", 0.322, 0.4975, 0.9357], ["N", 0.69, 0.1738, 0.9106], ["N", 0.1672, 0.8246, 0.9593], ["O", 0.5621, 0.893, 0.7876], ["O", 0.9787, 0.3027, 0.8508], ["O", 0.8018, 0.6506, 0.9607], ["O", 0.9867, 0.5039, 0.963], ["O", 0.4797, 0.4952, 0.6703], ["Zr", 0.2891, 0.2889, 0.6987], ["O", 0.3126, 0.4801, 0.718], ["N", 0.4213, 0.8003, 0.7273], ["O", 0.4215, 0.0808, 0.8895], ["Ti", 0.8786, 0.5902, 0.873], ["O", 0.0599, 0.5811, 0.87], ["Zr", 0.4479, 0.6521, 0.8695], ["Zr", 0.9485, 0.1862, 0.7542], ["Ti", 0.5749, 0.0607, 0.879], ["O", 0.0113, 0.9919, 0.6656], ["O", 0.2741, 0.6288, 0.905], ["Zr", 0.4943, 0.1659, 0.9343], ["O", 0.0129, 0.3978, 0.9143], ["O", 0.7789, 0.6569, 0.7945], ["O", 0.4983, 0.0175, 0.9621], ["O", 0.4951, 0.505, 0.9621], ["O", 0.1808, 0.3366, 0.9627], ["O", 0.6764, 0.3252, 0.6681], ["N", 0.3395, 0.6897, 0.671], ["Ti", 0.1107, 0.9426, 0.9372], ["Zr", 0.0967, 0.4352, 0.7008], ["N", 0.2588, 0.5615, 0.8423], ["Zr", 0.8277, 0.302, 0.8205], ["Zr", 0.8486, 0.9975, 0.6902], ["O", 0.8351, 0.1673, 0.6686]]}, "definitions": "The barrier for holes is the channel's valence edge less the insulator's, and that for electrons is the insulator's conduction edge less the channel's. By our own rule, the glass's valence edge passes over one filled level for every 20 anions, which in oxides usually puts it 0.2 to 0.7 eV under the highest, and with nitrogen can put it further. Its conduction edge passes over up to as many empty levels that are spread over fewer than ten atoms.", "run_times": ["r²SCAN and HSE06 on the channel's crystal (8 atoms): 8 s on 16 vCPUs (Intel Xeon).", "melt, quench and vibrations of the glass with PET-MAD, 6 runs (104 atoms): 1,707 to 2,319 s each on 4 vCPUs (AMD EPYC).", "r²SCAN relaxation of the glass in the DFT code, 6 runs (104 atoms): 176 to 435 s each on 16 vCPUs (AMD EPYC, Intel Xeon).", "levels of the glass in the DFT code, once with HSE06 and twice with dielectric-dependent PBE0, 6 runs (104 atoms): 239 to 404 s each on 16 vCPUs (AMD EPYC, Intel Xeon).", "melt and quench of the insulator on the channel with PET-MAD, 10 runs (272 atoms): 849 to 2,613 s each on 16 vCPUs (AMD EPYC, Intel Xeon).", "r²SCAN relaxation of the stack in the DFT code, 10 runs (368 atoms): 229 to 447 s each on 16 vCPUs (Intel Xeon)."]}